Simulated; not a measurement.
{"formula": "Ag2TeO3", "space_group": "P2_1/c", "property": "point defect", "of": {"defect": "Sb on Te's site"}, "method": {"name": "HSE06 supercell at one k-point, with the atoms held where r²SCAN left them after a search in PBEsol, and corrected for its size", "program": "VASP 6.6.1, with our DFT code for the band gap and the permittivities, and pydefect 0.10.1 for the correction"}, "notes": ["Charges from +1 to −1 were calculated, in a supercell of 96 atoms whose images lie 11.8 Å apart. There, at one mean-value k-point, away from Γ, VASP relaxed nine defect structures with PBEsol, and then, with r²SCAN, the best at each charge that the defect held. A relaxation stops, often at its first step in the second functional, once it is predicted to gain under 4 meV more in the first or 8 meV in the second, and that gain is counted. One that runs out of steps may have up to 50 meV left. The size correction (after Kumagai and Oba) uses a static permittivity of 10.0 to 13.6 by axis.", "Each charge's spin was chosen at a k-point that splits degenerate levels, and in PBEsol unless another came close there, so a higher one may be the true one. Only the nearest neighbours are listed, so longer bonds may be left out.", "The remaining notes are on the crystal's structure and ground state.", "r²SCAN puts Cu's and Ag's filled d levels too high, so such a compound's gap is typically 0.8 to 1.5 eV too narrow, and can close."], "caution": "Some of these results are doubtful; see the notes after them.", "structure": {"cell": {"a": 4.912, "b": 10.467, "c": 7.149, "beta": 93.43}, "sites": [["Ag", "4e", 0.2635, 0.0737, 0.3861], ["Ag", "4e", 0.2625, 0.7521, 0.8867], ["Te", "4e", 0.2427, 0.0978, 0.8642], ["O", "4e", 0.1409, 0.611, 0.6277], ["O", "4e", 0.2424, 0.531, 0.1799], ["O", "4e", 0.2753, 0.2377, 0.6997]], "relaxed_in": "r²SCAN", "starting_structure": "a measured one from the Crystallography Open Database"}, "values": {"host_band_gap_eV": 3.12, "stable_charges": [0, -1], "further_charges_may_be_stable": true, "transition_levels": [{"charges": "0/-1", "above_valence_band_eV": 0.7, "below_conduction_band_eV": 2.42}]}, "ground_state": {"method": "r²SCAN", "program": "our DFT code", "energy_above_hull_meV_per_atom": 32, "magnetic_order": "none"}, "notes_on_the_results": {"notes": ["VASP then ran HSE06 on four of the defect's structures and on the perfect cell, with the atoms held. Those are the states that were stable in r²SCAN or might become so, and the hybrid hasn't tested any other charge. The valence-band top is the perfect cell's highest level, moved by r²SCAN's step from its k-point to the true top, and the gap of 3.1 eV is HSE06's by our DFT code. These values leave out spin–orbit coupling, which narrows the ground state's gap by 0.03 eV.", "A charge of +1 isn't counted, since its last carriers may belong to the host, and stay near the defect only in so small a cell. But it may be a real state of the defect.", "As the Fermi level rises through the gap, the defect's charge seems to go from +1 to 0, then −1. (+1/0) isn't settled, and came out 0.01 eV above the valence-band top and 3.10 eV below the conduction-band bottom. (0/−1) lies 0.70 eV above the valence-band top and 2.42 eV below the conduction-band bottom.", "Counting from the valence-band top, the study from r²SCAN's energies, in the same gap, has (0/−1) at 0.98 eV.", "At a charge of −1, it has 3 O at 1.98 Å, where Te had 3 O at 1.89 Å. At a charge of 0, with one unpaired electron and 75% of the atoms' spin on one Ag and two O, it has 3 O at 1.95 to 2.01 Å, where Te had 3 O at 1.89 Å. At a charge of +1, with two unpaired electrons and 58% of the atoms' spin on two Ag and three O, it has 3 O at 1.97 to 2.02 Å, where Te had 3 O at 1.89 Å.", "At a charge of +1, HSE06 leaves a force of 0.7 eV/Å, net of any in the perfect cell, on an atom, so that state might gain up to some tenths of an eV by relaxing.", "HSE06 often makes so wide a gap too narrow, by a few tenths of an eV or, in the widest, by over 2 eV, so levels may lie further from one edge or both than is given, and one just inside the true gap may be missed."], "on_the_method": {"known_error": "Twenty donors' levels were 0.13 eV from measured ones on average, but the eight deeper than 0.1 eV were 0.3 off and the worst 1.2."}}, "run_times": {"this_property": ["Our DFT code, r²SCAN single point (24 atoms, 36 k-points): 12 s on 4 vCPUs (AMD EPYC 9R45).", "Our DFT code, HSE06 single point with band energies (24 atoms, 45 k-points, bands at 1 k-point): 5.6 min on 16 vCPUs (AMD EPYC).", "Our DFT code, r²SCAN single point with band energies (24 atoms, 72 k-points, bands at 4 k-points): 14 s on 16 vCPUs (AMD EPYC).", "Our DFT code, r²SCAN DFPT Γ-point phonons, permittivity and Born charges with their ground state (24 atoms, 48 k-points, further k-points of its own for the field's response): 2.0 min on 16 vCPUs (Intel Xeon).", "pydefect, finite-size charge corrections, 18 runs: 2 to 4 s each on 4 vCPUs (AMD EPYC), summing to 44 s.", "Its runs, timed or not, include those on the perfect crystal, and the semilocal search for the defect's structures."]}}